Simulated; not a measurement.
{"formula": "Nb5Ge2As", "space_group": "I4/mcm", "property": "optical response and colour of a metal", "method": {"name": "r²SCAN", "program": "dft", "known_error": "In our tests on 21 metals, its reflectance near 633 nm missed the measured one by 4 percentage points in the median, but by 19 to 28 in copper, TiN and AuAl₂, and in an earlier test by 38 in VN."}, "notes": ["The spectrum is that of independent particles, without local fields or spin–orbit coupling. The free electrons' damping isn't calculated, but taken as 0.1 eV. The transitions between bands are smeared by 0.1 eV, and their lifetimes, which would smooth peaks and dips, are left out.", "A reflectance is a flat surface's at normal incidence, and the colour is that of its mirror reflection in daylight. They and ε are means over polarisations. The film is free-standing and has that mean ε, and the sunlight is AM1.5G. The sphere is far smaller than the wavelength, and a value for a range is a mean over photon energy.", "The lowest plasmon is taken as the first energy at which ε₁ rises through zero with an ε₂ under 2, or under 5 if that zero is sharp. The strongest peak of energy loss can lie far higher. Over 8 eV ε₁ often grazes zero, so the plasmon can be many eV wide, and another zero could have counted. Its energy hasn't been tested against measurement."], "structure": {"cell": {"a": 6.671, "c": 12.024}, "sites": [["Nb", "4c", 0, 0, 0], ["Nb", "16l", 0.162, 0.662, 0.1521], ["Ge", "8h", 0.3649, 0.8649, 0], ["As", "4a", 0, 0, 0.25]], "relaxed_in": "r²SCAN", "starting_structure": "a calculated one from the Alexandria database"}, "values": {"unscreened_plasma_energy_of_free_electrons_eV": 4.58, "least_unscreened_plasma_energy_over_polarisations_eV": 4.52, "polarisation_of_plasmon_and_onset": "none, as they are those of the mean ε", "lowest_plasmon_eV": 20.27, "interband_onset_eV": null, "reflectance_percent": {"450 nm": 48, "550 nm": 50, "633 nm": 52, "650 nm": 52}, "permittivity_at_633_nm": {"ε1": 0.57, "ε2": 19}, "interband_ε2": {"0.5 eV": 80, "0.75 eV": 51, "1 eV": 33, "1.25 eV": 25, "1.5 eV": 20, "2 eV": 18, "3 eV": 16, "5 eV": 12}, "colour_CIELAB": {"L*": 76, "a*": 1, "b*": 2, "C*": 3}, "sunlight_absorbed_by_an_opaque_piece_percent": 41, "daylight_through_a_10_nm_film_percent": 26, "width_of_hyperbolic_range_eV": 0.0, "absorption_of_a_small_sphere_in_water_um2_per_um3": {"400 to 700 nm": 14, "700 to 1350 nm": 5.8}, "mean_interband_ε2_from_800_to_2500_nm": 39}, "ground_state": {"method": "r²SCAN", "program": "dft", "energy_above_hull_meV_per_atom": 36, "magnetic_order": "none"}, "notes_on_the_results": {"notes": ["The free electrons' plasma energy is 4.58 eV (4.5 across c and 4.7 along c). The mean ε₁ first rises through zero at 1.81 eV, but with an ε₂ of 19 that is too damped to count as a plasmon. The lowest zero that is sharp, or has little loss, is the plasmon at 20.27 eV.", "The mean ε₂ of the transitions between bands is already over 1 at 0.3 eV, the lowest energy that is looked at, so no onset is given. A clear window, in which it stays under 1 just above the plasmon, is looked for only where the plasmon lies under 5 eV.", "At 633 nm, by axis, ε is 1.7 + 18i across c and −1.7 + 21i along c. Depending on the polarisation, it reflects 50% across c and 56% along c, a contrast of 6 points.", "The absorption of a small sphere of it in water has no strong, clear peak between 0.5 and 5 eV, but rises to 39 μm² per μm³ by 5 eV. The sphere's plasmon needs ε₁ near −3.5 and a small ε₂.", "From 1.77 eV to 2.29 eV, ε₁ is negative for one polarisation and positive for another, and that is the widest of several such stretches. But to count as hyperbolic it has to be larger in size than ε₂ in both, and no such range is 0.05 eV wide. Within that stretch it comes nearest at 2.04 eV, where ε is 2.2 + 18i across c and −2.3 + 19i along c."]}, "run_times": {"this_property": ["r²SCAN single point with independent-particle optics (16 atoms, 245 k-points, 243 bands, k·p interpolation between the k-points): 4.3 min on 4 vCPUs (Intel Xeon)."]}}